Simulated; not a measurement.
{"formula": "NaAgOsBr6", "space_group": "P-31c", "property": "relaxed structure and formation energy", "method": {"name": "r²SCAN+rVV10", "program": "dft"}, "notes": ["A learned potential took the relaxation's first steps, and DFT finished it. No distortion of lower symmetry was looked for, except any that an order of spins or orbitals brings, so the crystal may be unstable against one.", "The hull is built from a list of measured and predicted phases of these elements, in the same method. Most of those were relaxed by a learned potential and then loosely by DFT, which in a few left the potential's cell as it was.", "In our tests the cohesive energies of 22 transition metals missed by 0.4 eV per atom on average, and a compound carries its elements' errors in proportion.", "The formation energy is relative to bcc Na, fcc Ag, hcp Os and solid Br₂.", "Our list of phases has no other structure of this formula, so none was compared.", "Without a U, the gap in r²SCAN+rVV10 of a compound with moments on an open d shell can be several times too narrow.", "The calculation leaves out spin–orbit coupling, which is strong on Os, and can change or remove the moments, and with them the order and any gap.", "r²SCAN+rVV10 can choose the wrong magnetic order, or give one to a crystal that really has none."], "caution": "Some of these results are doubtful; see the notes after them.", "structure": {"cell": {"a": 6.862, "c": 11.853}, "sites": [["Na", "2c", "1/3", "2/3", 0.25], ["Ag", "2b", 0, 0, 0], ["Os", "2d", "2/3", "1/3", 0.25], ["Br", "12i", 0.0387, 0.3702, 0.6268]], "relaxed_in": "r²SCAN+rVV10", "before_relaxation": {"source": "a calculated one from the Alexandria database", "space_group": "P-31c", "cell": {"a": 7.026, "c": 11.987}, "sites": [["Na", "2c", "1/3", "2/3", 0.25], ["Ag", "2b", 0, 0, 0], ["Os", "2d", "2/3", "1/3", 0.25], ["Br", "12i", 0.0429, 0.3754, 0.6276]]}}, "values": {"formation_energy_eV_per_atom": -0.573, "energy_above_hull_meV_per_atom": 45, "cohesive_energy_eV_per_atom": 2.99, "band_gap_eV": 0.27, "gap_is_direct": false, "least_direct_gap_eV": 0.29, "density_g_per_cm3": 5.5, "volume_Å3_per_atom": 26.85, "magnetic_order": "antiferromagnetic", "kind_of_order_is_decided_in_this_method": true, "net_moment_μB_per_formula_unit": 0.0, "dimensions_of_bonding": 3, "is_polar": false, "nearest_neighbours_Å": {"Os–Br": 2.5, "Na–Br": 2.84, "Ag–Br": 2.85}, "neighbours": {"Na": "6 Br at 2.84 Å [NaBr₆ octahedron, angles 78 to 96°]", "Ag": "6 Br at 2.85 Å [AgBr₆ octahedron, angles 85 to 95°]", "Os": "6 Br at 2.50 Å [OsBr₆ octahedron]", "Br": "1 Os at 2.50 Å, 1 Na at 2.84 Å and 1 Ag at 2.85 Å"}, "shortest_distances_of_other_pairs_Å": {"Na–Os": 3.96}, "lowest_mixture_of_other_formulas": [{"formula": "OsBr4", "space_group": "Cmmm", "share_of_atoms": 0.556, "formation_energy_eV_per_atom": -0.218, "structure_is_by_analogy": true}, {"formula": "AgBr", "space_group": "Fm-3m", "share_of_atoms": 0.222, "formation_energy_eV_per_atom": -0.436, "structure_is_from": "the Materials Project"}, {"formula": "NaBr", "space_group": "Fm-3m", "share_of_atoms": 0.222, "formation_energy_eV_per_atom": -1.8, "structure_is_from": "the Materials Project"}], "energy_above_that_mixture_meV_per_atom": 45}, "notes_on_the_results": {"notes": ["Through its 6 Br, Na shares edges with 3 Os, and corners with 6 Ag. Through its 6 Br, Ag shares corners with 6 Na and 6 Os. Through its 6 Br, Os shares edges with 3 Na, and corners with 6 Ag.", "A distortion to a lower symmetry strains the crystal by up to 0.3% and shifts atoms by up to 0.02 Å, which is averaged out in the structure that is given.", "The band gap is indirect, from Γ to a point near k = (0.22, 0.22, 0.28). The least direct gap lies at Γ. Here k is in the reciprocal axes of the conventional cell.", "Its bands and formation energy have no values with spin–orbit coupling, since the further runs for that didn't find the crystal's gap again, even without the coupling. In r²SCAN+rVV10 their gaps are 0.19 eV with it and 0.07 eV without it, on their own k-mesh."], "on_the_method": {"known_error": "On compounds with a large volume per atom in our tests, it missed measured formation enthalpies by 0.06 eV per atom and volumes by 1.7% on average. Its competing phases and elements may have used any of our builds. Put on one zero, their energies agreed within 0.13 meV per atom in nine of ten, but about one magnetic run in fifty ended in another state."}}, "run_times": {"relaxation_and_ground_state": ["The learned potential PET-MAD, first guess at the structure, which DFT may not use (18 atoms): 16 s on 4 vCPUs (AMD EPYC).", "r²SCAN+rVV10 single point, 2 runs (18 atoms): 16 s (48 k-points, light settings) and 22 s (32 k-points, spin-polarised) on 4 vCPUs (Intel Xeon).", "r²SCAN+rVV10 single point, 20 runs (spin-polarised): from 6 s (18 atoms, 48 k-points, light settings) to 5.0 min (36 atoms, 160 k-points) on 16 vCPUs, summing to 16 min.", "r²SCAN+rVV10 relaxation, 4 runs (spin-polarised): from 21 s (18 atoms, 96 k-points, 5 steps) to 1.8 min (36 atoms, 24 k-points, 5 steps) on 16 vCPUs (Intel Xeon), summing to 4.0 min.", "r²SCAN+rVV10 single point with band energies, 3 runs (18 atoms, spin-polarised): from 26 s (30 k-points, bands at 10 k-points) to 2.0 min (96 k-points, bands at 79 k-points) on 16 vCPUs (Intel Xeon), summing to 3.1 min.", "r²SCAN+rVV10+SOC single point with band energies, 2 runs (18 atoms, 30 k-points): 52 s (with a search for the band edges over many further k-points) and 81 s (bands at 10 k-points) on 16 vCPUs.", "Together these used 6.8 vCPU-hours."]}}